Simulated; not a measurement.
{"formula": "CaPd(PO4)2", "space_group": "P-3", "property": "spin–orbit splittings at the band edges", "method": {"name": "r²SCAN with spin–orbit coupling", "program": "dft", "known_error": "In our tests on 11 semiconductors with no atom heavier than tellurium, r²SCAN's split-off energies were typically 5% under the measured ones (in Carrier and Wei, arXiv:cond-mat/0403409), while its gaps are usually too narrow, and its spin splittings have had only one test against measurement (Sakano et al., arXiv:1205.3005)."}, "notes": ["The bands, and so the gap, were made self-consistent with spin–orbit coupling, with no atom moved.", "The crystal has an inversion, which with time reversal keeps every level twofold, so no band's spins are split.", "Coordinates of k are in the reciprocal axes of the conventional cell.", "The remaining notes are on the crystal's structure and ground state.", "In our tests on compounds of Rh, Ir, Pd, Pt or Au with oxygen or a halogen, the gap in r²SCAN was typically 30 to 50% narrower than HSE06's, which may itself be too wide."], "structure": {"cell": {"a": 4.72, "c": 7.123}, "sites": [["Ca", "1a", 0, 0, 0], ["Pd", "1b", 0, 0, 0.5], ["P", "2d", "1/3", "2/3", 0.2569], ["O", "2d", "1/3", "2/3", 0.045], ["O", "6g", 0.0369, 0.3376, 0.3212]], "relaxed_in": "r²SCAN", "starting_structure": "a calculated one from the Alexandria database"}, "values": {"r²SCAN_gap_without_the_coupling_eV": 2.05, "r²SCAN_gap_with_the_coupling_eV": 2.05, "valence_top_at": "near k = (0.33, 0.33, 0.46)", "conduction_bottom_at": "near k = (0.18, 0.09, 0.41)", "valence_spin_splitting_meV": 0, "valence_spin_splitting_coefficient_α_eV_Å": 0, "conduction_spin_splitting_meV": 0, "conduction_spin_splitting_coefficient_α_eV_Å": 0}, "ground_state": {"method": "r²SCAN", "program": "dft", "energy_above_hull_meV_per_atom": 61, "magnetic_order": "none"}, "notes_on_the_results": {"notes": ["Without the coupling, neither edge is a threefold level that lies clear of the other bands, so no split-off energy is given."]}, "run_times": {"this_property": ["r²SCAN+SOC single point with band energies (12 atoms, 81 k-points, with a search for the band edges over many further k-points): 9 s on 16 vCPUs (AMD EPYC)."]}}